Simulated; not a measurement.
{"fragment": "CpH", "formula": "C5H6", "abbreviations": {"CpH": "cyclopentadiene, C5H6"}, "face": "CoSi₂(111)", "about": "Part of a network of reactions for the thermal atomic layer deposition of CoSi2 on itself. The slab was cut from the crystal at rev-vdW-DF2's lattice (a = 5.349 Å), and is 10.7 Å thick, with its lowest 50% of atoms held and Si outermost. In rev-vdW-DF2 it had the lowest surface energy of 18 endings of 9 low-index faces that aren't polar, each in its smallest cell, at chemical potentials midway between those of the film's equilibria with its two neighbouring solids. In rev-vdW-DF2's tests of this slab with Cl, CO and an adatom, a finer k-mesh than the energies' moved an energy of adsorption by up to 0.02 eV (1.6%), a wider cell (where the site was the same) by 0.01 eV (1.2%), and more held layers by 0.09 eV (7.5%), where the percentages are of those energies' mean size.", "method": "Plane-wave PAW DFT. rev-vdW-DF2 made the structures and vibrations, from starts that learned potentials proposed, and r²SCAN+rVV10, optB88-vdW and RPBE are single points on those structures. optB88-vdW is close kin to rev-vdW-DF2, so their agreement shows little, and RPBE has no dispersion, so it binds large fragments too weakly. A star marks what is adsorbed. Each fragment is alone in its cell on a clean face, where a film that grows is crowded and rough. Energies are electronic, with no zero-point energy unless they say so. The slab is Co36Si72, with its lowest 54 atoms held, in a cell of 1.12 nm² by 27.5 Å, with a dipole correction. Its k-mesh is 2×2 shifted for structures and 3×3 shifted for energies, which are extrapolated from a Gaussian smearing of 0.2 eV. Each energy had a search for lower electronic states. rev-vdW-DF2's also tested for a magnet, and the other methods have spin only where it found one. Free molecules and solids were relaxed in rev-vdW-DF2 too, in cells and meshes of their own, and each method has one cutoff for them and the slab. Atoms count as bonded within 1.22 times the sum of their covalent radii plus 0.1 Å, and hollows of different stacking aren't told apart. Wavenumbers are with the slab held still, so by the reduced mass the stretch of a bond to one of its atoms is too low, by up to about half where that atom is much the lighter.", "search": "The learned potential PET-MAD relaxed 64 starts, which were made by docking it at random sites. It then tried 32 changes to the lowest. Another learned potential relaxed 96 more starts. DFT relaxed 5 of the proposed structures.", "known_errors": ["Against 9 binding energies of H, O and small molecules on Ru, Rh and Ir, derived from measurements, the mean absolute error was 0.33 eV (29% of the mean size) in rev-vdW-DF2, 0.49 (43%) in r²SCAN+rVV10, 0.33 (29%) in optB88-vdW and 0.29 (25%) in RPBE. In rev-vdW-DF2, all of them were too strong. RPBE's error is mostly that of NH₃ and two alkanes, which it binds too weakly or not at all. In rev-vdW-DF2, 7 differences between them of over 0.2 eV (0.61 on average) were 25% off, and 100% had the right sign. So rev-vdW-DF2 missed our pass mark (0.2 eV and 25%, with differences under 50% off and 85% right in sign). Trends between faces are barely tested. No measured case had a halogen, a precursor or a large ligand, or was on Mo or a compound.", "A random 75 early fragments were searched again, about three times as hard and from another seed. In rev-vdW-DF2 that found a state over 0.1 eV lower (3% of a mean formation energy) in 6 of them, by at most 0.8 eV. The larger ones among them had had about 50 to 65 starts on PET-MAD, where later ones have 112."], "first_starts_that_became_something_else_on_PET-MAD": {"[CH]1[CH2][CH]2[CH][CH]12*": 1, "cyclo[CCHCH2CHCH]* + H*": 1}, "adsorption_energy_eV": {"reaction": "CpH(g) → CpH*", "rev-vdW-DF2": -1.07, "r²SCAN+rVV10": -1.39, "optB88-vdW": -0.95, "RPBE": 0.15, "range": "1.54 eV, 173% of their mean size (0.44 eV without RPBE)", "signs": "differ, but only by RPBE's"}, "formation_energy_eV": {"reaction": "5 CH4(g) → CpH* + 7 H2(g)", "rev-vdW-DF2": 4.93, "r²SCAN+rVV10": 5.37, "optB88-vdW": 5.02, "RPBE": 6.65, "range": "1.72 eV, 31% of their mean size (0.44 eV without RPBE)", "signs": "agree"}, "desorption": {"about": "Whole, by detailed balance with an ideal gas, assuming that every collision sticks with no barrier, on 15 sites a nm². It may react sooner. The adsorbate's atoms vibrate harmonically on a rigid slab, with imaginary modes and those under 50 cm⁻¹ raised to that, which understates the entropy of what is loosely bound.", "°C": [200, 300, 400], "rev-vdW-DF2_zero_point_change_on_adsorbing_eV": 0.05, "free_energy_of_adsorption_at_10_Pa_eV": {"rev-vdW-DF2": [0.36, 0.66, 0.94], "r²SCAN+rVV10": [0.04, 0.34, 0.63], "optB88-vdW": [0.48, 0.78, 1.06]}, "log10_rate_constant_per_s": {"rev-vdW-DF2": [7.9, 9.7, 11.0], "r²SCAN+rVV10": [4.5, 6.9, 8.6], "optB88-vdW": [9.2, 10.8, 11.9], "range": [4.7, 3.9, 3.3]}, "unbound_at_this_structure_or_too_weakly_bound_for_a_rate_in": ["RPBE"]}, "in_rev-vdW-DF2": {"bonded": "C to 1 Co (×2); C to 1 Si (×2)", "bonds_to_the_slab_Å": {"C1–Co(s)": [2.21], "C3–Co(s)": [2.21], "C5–Si(s)": [1.94], "C10–Si(s)": [1.94]}, "own_bonds_Å": {"C1–C3": 1.4, "C3–C5": 1.5, "C5–C7": 1.55, "C1–C10": 1.5, "C7–C10": 1.55}, "bader_charge_e": -1.18, "bader_charges_e": {"C1": -0.14, "C3": -0.14, "C5": -0.56, "C7": 0.04, "C10": -0.56}, "work_function_eV": {"clean": 5.15, "with_it": 4.4}, "d_band_centre_of_the_bonded_atoms_when_clean_eV": -1.26, "largest_move_of_a_slab_atom_Å": 0.32, "wavenumbers_cm-1": "146 167 195 245 271 397 474 578 692 738 800 853 862 893 920 938 987 1024 1032 1072 1141 1148 1223 1240 1298 1404 1418 2891 2944 2975 2979 3055 3068", "poses_and_their_eV_above_it_on_the_structures_mesh": [["C to 1 Co (×2); C to 1 Si (×2)", 0.0], ["C to 1 Si (×2)", 0.17], ["C to 1 Co and 1 Si (×2); C to 1 Si (×2)", 0.29], ["C to 1 Co; C to 1 Si", 0.48]], "structure_Å": "C1 0.00 0.00 1.69; H2 -1.08 0.09 1.80; C3 0.70 -1.21 1.69; H4 0.23 -2.20 1.81; C5 2.16 -1.01 1.93; H6 2.60 -1.69 2.67; C7 2.26 0.49 2.31; H8 2.39 0.56 3.40; H9 3.14 0.99 1.87; C10 0.92 1.16 1.93; H11 0.56 1.89 2.67; Co(s) 0.46 -0.55 -0.40; Si(s) 2.60 -1.55 0.11; Si(s) 0.67 1.81 0.11"}, "run_times": ["a search for a fragment's poses with the learned potential PET-MAD (119 atoms): 319 s on 16 vCPUs (AMD EPYC).", "relaxations with a learned potential, and not DFT (119 atoms): 17 s on one shared H100.", "rev-vdW-DF2 relaxation of a slab, 6 runs (108 to 119 atoms): 32 to 150 s each on 16 vCPUs (AMD EPYC).", "rev-vdW-DF2 single point on a slab, with a search for lower electronic states, 3 runs (108 to 119 atoms): 19 to 563 s each on 16 vCPUs (AMD EPYC).", "r²SCAN+rVV10 single point on a slab, with a search for lower electronic states, 2 runs (108 to 119 atoms): 115 to 276 s each on 16 vCPUs (AMD EPYC).", "optB88-vdW single point on a slab, with a search for lower electronic states, 2 runs (108 to 119 atoms): 45 to 85 s each on 16 vCPUs (AMD EPYC).", "RPBE single point on a slab, with a search for lower electronic states, 2 runs (108 to 119 atoms): 34 to 50 s each on 16 vCPUs (AMD EPYC).", "rev-vdW-DF2 force constants of an adsorbate by finite differences in the DFT code, 2 runs (119 atoms): 525 to 847 s each on 16 vCPUs (AMD EPYC)."]}